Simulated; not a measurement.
{"subject": "InN with Se on 2.78% of the N sites (8.9×10²⁰ cm⁻³)", "series": ["Dopants on 2.78% of the N sites of InN (8.9×10²⁰ cm⁻³)", "Se on N in InN"], "host": {"name": "InN", "space_group": "P6_3mc", "conventional_vectors_ang": {"a": [1.774, 3.072, 0.0], "b": [1.774, -3.072, 0.0], "c": [0.0, 0.0, -5.722]}, "about": "Its lattice was relaxed beforehand in our DFT code, with r²SCAN.", "conduction_edge_at": "Γ", "valence_edge_at": "Γ"}, "cell": {"about": "One neutral dopant in a periodic cell with the undoped lattice, so the dopants form an ordered array, all of them substitutional, with no pairs, clusters or compensating defects. It doesn't show whether so much can be dissolved, or how much of it would be active in a real sample. In particular, one neutral dopant can't form a negative DX centre by taking another's electron.", "formula": "In36N35Se", "nearest_dopants_apart_ang": 10.6, "vectors_ang": [[5.321, -9.217, 0.0], [-5.321, -9.217, 0.0], [0.0, 0.0, -11.444]]}, "structure": {"method": "r²SCAN in VASP 6.6.1 (our patched build), on a k-mesh of 3×3×3, through Γ, with our own optimiser. PBEsol first relaxed 6 starts with no symmetry in a cell of 72 atoms: the dopant on its site, with its neighbours moved out or in, with a bond broken in either of two ways, and shaken. r²SCAN then relaxed the lowest few there, each with the symmetry that it nearly had, and the best once more with no symmetry and a bond stretched. A form with less symmetry is taken only if it's lower by about 0.03 eV. In r²SCAN, a dopant whose valence differs from the replaced atom's began with a moment, and unless one is given lost it, or was lower without it. A hybrid's own relaxation, which wasn't run, might trap a carrier that this leaves free.", "site": "N site, beside 4 In", "point_group": "3m", "keeps_the_site's_symmetry": true, "dopant's_move_ang": 0.07, "bonds_ang": ["In 2.544", "In 2.544", "In 2.544", "In 2.584"], "the_replaced_atom's_bonds_ang": ["In 2.161", "In 2.161", "In 2.161", "In 2.171"], "atoms_near_the_dopant_ang": ["Se 0.000 0.000 0.000", "In 0.000 2.375 0.912", "In -2.057 -1.187 0.912", "In 2.057 -1.187 0.912", "In 0.000 0.000 -2.584", "N 0.000 2.103 -2.887", "N -1.821 -1.051 -2.887", "N 1.821 -1.051 -2.887", "N -1.784 -3.109 0.059", "N 1.801 3.099 0.059", "N 1.784 -3.109 0.059", "N 3.584 0.010 0.059", "N -1.801 3.099 0.059", "N -3.584 0.010 0.059", "In 0.000 0.000 3.618", "N 0.000 2.083 3.025", "N -1.804 -1.042 3.025", "N 1.804 -1.042 3.025", "In -1.774 -3.065 -2.112", "In 1.767 3.069 -2.112", "In 1.774 -3.065 -2.112", "In 3.541 -0.004 -2.112", "In -1.767 3.069 -2.112", "In -3.541 -0.004 -2.112", "In 0.000 -4.102 0.766", "In 3.552 2.051 0.766", "In -3.552 2.051 0.766"]}, "lattice_strain": {"method": "r²SCAN in VASP 6.6.1 (our patched build): the doped cell's stress, less the undoped cell's and corrected for the plane waves' cutoff and the forces left on its atoms, over the host's stiffness. This is the strain that would free the cell, to first order, averaged over the dopant's orientations. It includes the free carriers' own effect. The bands below are at the undoped lattice, and the gap's further change is the undoped host's under this strain, in r²SCAN.", "known_error": "Against measured lattices, for 17 dopants in Si, Ge, diamond, GaAs, GaSb and two oxides, the median error in the strain over the dopants' density was 0.25 Å³, or 9%, with every sign right, which passed our check. In those oxides, Nb's in SrTiO₃ was 1% too large, and Sn's in In₂O₃ 37% too small. It has no layered host.", "mean_linear_strain_percent": 0.657, "by_axis_percent": {"across c": 0.591, "along c": 0.79}, "linear_strain_over_the_dopants'_density_ang3": 7.38}, "bands": {"method": "Each method is a self-consistent run in VASP 6.6.1 (our patched build) on the structure above, with a Gaussian smearing of 0.08 eV and no spin–orbit coupling. Our own script unfolds its orbitals by projecting them on the host's Bloch states. A doped cell's band edge is where most of the weight of the host's edge state has gone, so the dopant's own states may lie in the gap beyond it. Where the dopant splits degenerate states, an edge or valley is the mean of those that fold onto one k-point of the cell. Changes are from the same cell with no dopant, and an edge's own shift is against the mean potential at the cores of the host's atoms beyond the dopant's neighbours. A share on an atom is that of the weight within all the atoms' spheres. Carriers count as free where over half of their orbital (or 35%, if that gives a whole number of them) lies on the host's few states nearest the edge, or nearly all on its nearest dozen, and the edge itself holds some. Two filled orbitals that share one such state evenly count as one. The plane waves reach 430 eV, with the PAW files In_d_GW, N_GW and Se_GW. The undoped host's Fermi surface for that many carriers comes from fine k-meshes of its primitive cell, in the same method, at 0 K, and gives the rigid bands' values. The unfolded band's shift and slope at one pair of k-points then give the values with the dopant, and those with the same carriers in a uniform background in its place. Those points lie away from the array's Bragg planes, on HSE06's surface for the nearest of 0.5, 1, 2 or 3 carriers in the cell. An ordered array also slows an orbital just by mixing in the host's states that it folds nearby, as a random alloy wouldn't. So the slope is divided by that which the same mixture of up to 14 of the nearest would have in the rigid bands. The Fermi level and the edges keep the array's repulsion between those states, except among nearly level ones, whose mean is taken. The optical mass is ne²/ε₀ωp², with ωp unscreened, so a measured plasma edge lies lower by about √ε∞. It has no enhancement by phonons. None of these functionals has the carriers' dynamical screening, which narrows a real doped crystal's gap, and only the hybrid has part of their exchange. The absorption edge is the lowest vertical transition that the carriers don't block, whether or not it's allowed, with no excitons or band tails. The band that holds no carriers is taken to shift as its edge does. The array folds host states near the conduction edge onto each other, and the dopant's self-consistent potential mixes them. The scattering potential is the root-mean-square matrix element between those that first become nearly level, about 1.44 eV from the edge and 0.55 Å⁻¹ apart, times the cell's volume. Where a second band is nearly level at the same wavevector, the mean includes the element with it too, which may be zero by symmetry. In the Born approximation the rate of scattering between them goes as its square. It isn't a mobility, and says nothing of scattering between other states. It's left out where the dopant mixes them strongly with further levels.", "known_error": "The masses missed our check against measured plasma energies: for 10 pairs of host and dopant, HSE06's median error was 32%, and the meta-GGAs' 19 to 34%. In HSE06, Mo in In₂O₃ got no mass, and counts as a miss. P in Ge was within 1%, Sn in In₂O₃ about 10% too light, C in GaAs 45% too heavy, and Nb in SrTiO₃ 65% too light. Two labs' masses for Al in ZnO themselves differ by a factor of 1.8. The rise of the absorption edge, or of the Fermi level over the valence edge, missed our check: for 10 donors in oxides and GaN, HSE06's was always above the measured one, by a median of 0.24 eV, or 82%, and the meta-GGAs' by 0.23 to 0.29 eV. It had the right order in 39 of the 41 pairs of one lab's samples that differ by over 0.05 eV. The gap's narrowing by carriers missed our check: for Si in β-Ga₂O₃ and Zn in GaAs, HSE06 gave only about 12% of that inferred from measurements, and the meta-GGAs about 5%. In our tests on F in ZnO and Al in Si, a cutoff of 620 eV with finer grids moved the meta-GGAs' change of gap, Fermi level and mass by at most 1%. For Al in 54 atoms of Si, a finer k-mesh moved HSE06's by 3%, 1% and under 1%. The array's shape matters. For 147 dopants in two shapes of cell, scaled to one concentration, r²SCAN's change of gap differed by a median of 0.012 eV (28% of it), and for one in ten by over 0.04 eV, or more than its own size. Between two shapes of cell, for 120 donors and acceptors in r²SCAN, the dopant's effect on the Fermi level differed by a median of 0.006 eV (2% of its depth), and for one in ten by over 0.04 eV (9%). Its effect on the mass differed by under 4% of the mass for nine in ten.", "HSE06, a screened hybrid": {"k_mesh": "2×2×2, shifted off Γ", "spin": "It was run without spin.", "outcome": "Each dopant gives 1 free electron to the host's conduction band, or 8.9×10²⁰ cm⁻³.", "undoped_gap_eV": 0.66, "gap_change_eV": -0.044, "conduction_edge": {"shift_eV": -0.081, "weight_kept_percent": 98, "on_the_dopant_percent": 0.9}, "valence_edge": {"shift_eV": -0.038, "weight_kept_percent": 97, "on_the_dopant_percent": 1.6}, "free_electrons": {"with_the_dopant": {"fermi_level_above_the_conduction_edge_eV": 1.577, "fermi_level_above_the_valence_edge_eV": 2.194, "absorption_edge's_rise_eV": 1.701, "optical_mass_in_electron_masses": 0.38, "unscreened_plasma_energy_eV": 1.8}, "undoped_in_a_uniform_background": {"gap_change_eV": -0.088, "fermi_level_above_the_conduction_edge_eV": 1.596, "absorption_edge's_rise_eV": 1.675, "optical_mass_in_electron_masses": 0.38, "unscreened_plasma_energy_eV": 1.8}, "undoped_with_rigid_bands": {"fermi_level_above_the_conduction_edge_eV": 1.563, "absorption_edge's_rise_eV": 1.73, "optical_mass_in_electron_masses": 0.383, "optical_mass_by_axis": {"across c": 0.395, "along c": 0.36}, "unscreened_plasma_energy_eV": 1.79, "states_at_the_fermi_level_per_eV_cm3": 1.5e+21}}, "band_at_the_fermi_surface": {"slope_over_the_undoped_band's": 1.01, "with_only_the_seven_nearest_put_down_to_the_array": 1.01, "with_the_array's_own_slowing": 1.0, "weight_kept_percent": 97, "on_the_dopant_percent": 1.1, "mostly_in_its_shell": "p", "on_the_replaced_atom_when_undoped_percent": 1.7}, "scattering_potential_for_electrons_eV_ang3": 40.0}, "r²SCAN, a meta-GGA": {"k_mesh": "4×4×4, shifted off Γ", "spin": "It was run without spin.", "outcome": "Each dopant gives 1 free electron to the host's conduction band, or 8.9×10²⁰ cm⁻³.", "undoped_gap_eV": 0.069, "conduction_edge": {"note": "It isn't well defined, since this method nearly closes the host's gap, so that it mixes with a valence state of the same symmetry."}, "valence_edge": {"shift_eV": -0.032, "weight_kept_percent": 97, "on_the_dopant_percent": 1.4}, "free_electrons": {"with_the_dopant": {"fermi_level_above_the_valence_edge_eV": 1.659, "absorption_edge's_rise_eV": 1.746, "optical_mass_in_electron_masses": 0.426, "unscreened_plasma_energy_eV": 1.7}, "undoped_in_a_uniform_background": {"fermi_level_above_the_conduction_edge_eV": 1.585, "absorption_edge's_rise_eV": 1.725, "optical_mass_in_electron_masses": 0.427, "unscreened_plasma_energy_eV": 1.7}, "undoped_with_rigid_bands": {"fermi_level_above_the_conduction_edge_eV": 1.582, "absorption_edge's_rise_eV": 1.738, "optical_mass_in_electron_masses": 0.426, "optical_mass_by_axis": {"across c": 0.439, "along c": 0.401}, "unscreened_plasma_energy_eV": 1.7, "states_at_the_fermi_level_per_eV_cm3": 1.7e+21}, "rigid_bands'_change_with_spin_orbit_coupling": {"fermi_level's_depth_eV": -0.002, "optical_mass_percent": 0}}, "band_at_the_fermi_surface": {"slope_over_the_undoped_band's": 1.0, "with_only_the_seven_nearest_put_down_to_the_array": 1.0, "with_the_array's_own_slowing": 0.99, "weight_kept_percent": 97, "on_the_dopant_percent": 1.0, "mostly_in_its_shell": "p", "on_the_replaced_atom_when_undoped_percent": 1.7}}, "TASK, a meta-GGA made for band gaps": {"k_mesh": "4×4×4, shifted off Γ", "spin": "It was run without spin.", "outcome": "Each dopant gives 1 free electron to the host's conduction band, or 8.9×10²⁰ cm⁻³.", "undoped_gap_eV": 0.585, "gap_change_eV": -0.002, "conduction_edge": {"shift_eV": -0.035, "weight_kept_percent": 98, "on_the_dopant_percent": 0.9}, "valence_edge": {"shift_eV": -0.033, "weight_kept_percent": 97, "on_the_dopant_percent": 1.2}, "free_electrons": {"with_the_dopant": {"fermi_level_above_the_conduction_edge_eV": 1.525, "fermi_level_above_the_valence_edge_eV": 2.108, "absorption_edge's_rise_eV": 1.683, "optical_mass_in_electron_masses": 0.39, "unscreened_plasma_energy_eV": 1.77}, "undoped_in_a_uniform_background": {"gap_change_eV": -0.047, "fermi_level_above_the_conduction_edge_eV": 1.546, "absorption_edge's_rise_eV": 1.66, "optical_mass_in_electron_masses": 0.39, "unscreened_plasma_energy_eV": 1.77}, "undoped_with_rigid_bands": {"fermi_level_above_the_conduction_edge_eV": 1.53, "absorption_edge's_rise_eV": 1.69, "optical_mass_in_electron_masses": 0.39, "optical_mass_by_axis": {"across c": 0.403, "along c": 0.366}, "unscreened_plasma_energy_eV": 1.77, "states_at_the_fermi_level_per_eV_cm3": 1.5e+21}}, "band_at_the_fermi_surface": {"slope_over_the_undoped_band's": 1.0, "with_only_the_seven_nearest_put_down_to_the_array": 1.0, "with_the_array's_own_slowing": 0.99, "weight_kept_percent": 97, "on_the_dopant_percent": 1.0, "mostly_in_its_shell": "p", "on_the_replaced_atom_when_undoped_percent": 1.7}, "scattering_potential_for_electrons_eV_ang3": 43.0}, "LAK, a meta-GGA made for gaps and bonding": {"k_mesh": "4×4×4, shifted off Γ", "spin": "It was run without spin.", "outcome": "Each dopant gives 1 free electron to the host's conduction band, or 8.9×10²⁰ cm⁻³.", "undoped_gap_eV": 0.349, "gap_change_eV": 0.026, "conduction_edge": {"shift_eV": -0.008, "weight_kept_percent": 98, "on_the_dopant_percent": 0.8}, "valence_edge": {"shift_eV": -0.034, "weight_kept_percent": 97, "on_the_dopant_percent": 1.2}, "free_electrons": {"with_the_dopant": {"fermi_level_above_the_conduction_edge_eV": 1.503, "fermi_level_above_the_valence_edge_eV": 1.878, "absorption_edge's_rise_eV": 1.682, "optical_mass_in_electron_masses": 0.413, "unscreened_plasma_energy_eV": 1.73}, "undoped_in_a_uniform_background": {"gap_change_eV": -0.018, "fermi_level_above_the_conduction_edge_eV": 1.523, "absorption_edge's_rise_eV": 1.658, "optical_mass_in_electron_masses": 0.413, "unscreened_plasma_energy_eV": 1.72}, "undoped_with_rigid_bands": {"fermi_level_above_the_conduction_edge_eV": 1.516, "absorption_edge's_rise_eV": 1.668, "optical_mass_in_electron_masses": 0.413, "optical_mass_by_axis": {"across c": 0.425, "along c": 0.391}, "unscreened_plasma_energy_eV": 1.72, "states_at_the_fermi_level_per_eV_cm3": 1.6e+21}}, "band_at_the_fermi_surface": {"slope_over_the_undoped_band's": 1.0, "with_only_the_seven_nearest_put_down_to_the_array": 1.0, "with_the_array's_own_slowing": 0.99, "weight_kept_percent": 97, "on_the_dopant_percent": 1.0, "mostly_in_its_shell": "p", "on_the_replaced_atom_when_undoped_percent": 1.6}, "scattering_potential_for_electrons_eV_ang3": 35.0}, "agreement": "The methods agree on the number of free carriers. At the undoped lattice the gap narrows in HSE06, and changes by no more than 0.01 eV in TASK, and widens in LAK. Against the rigid bands', the optical mass changes by no more than 8% in HSE06, r²SCAN, TASK and LAK."}, "run_times": ["PBEsol relaxation of a doped cell in VASP, 6 runs (72 atoms): 241 to 714 s each on 8 vCPUs (AMD EPYC).", "r²SCAN relaxation of a doped cell in VASP, 2 runs (72 atoms): 1,900 to 3,330 s each on 32 vCPUs (AMD EPYC).", "r²SCAN bands of the doped cell in VASP (72 atoms): 1,380 s on 32 vCPUs (AMD EPYC).", "r²SCAN stress of the doped cell in VASP (72 atoms): 2,321 s on 32 vCPUs (AMD EPYC).", "r²SCAN stress of the undoped cell in VASP (72 atoms): 1,337 s on 32 vCPUs (Intel Xeon).", "r²SCAN bands of the undoped cell in VASP (72 atoms): 883 s on 32 vCPUs (AMD EPYC).", "r²SCAN bands of the undoped cell with carriers in a uniform background in VASP (72 atoms): 2,046 s on 32 vCPUs (Intel Xeon).", "TASK bands of the doped cell in VASP (72 atoms): 1,011 s on 32 vCPUs (Intel Xeon).", "TASK bands of the undoped cell in VASP (72 atoms): 751 s on 32 vCPUs (AMD EPYC).", "TASK bands of the undoped cell with carriers in a uniform background in VASP (72 atoms): 1,381 s on 32 vCPUs (AMD EPYC).", "LAK bands of the doped cell in VASP (72 atoms): 1,130 s on 32 vCPUs (Intel Xeon).", "LAK bands of the undoped cell in VASP (72 atoms): 1,114 s on 32 vCPUs (AMD EPYC).", "LAK bands of the undoped cell with carriers in a uniform background in VASP (72 atoms): 756 s on 32 vCPUs (Intel Xeon).", "HSE06 bands of the doped cell in VASP (72 atoms): 8,049 s on 32 vCPUs (Intel Xeon).", "HSE06 bands of the undoped cell in VASP (72 atoms): 12,680 s on 32 vCPUs (Intel Xeon).", "HSE06 bands of the undoped cell with carriers in a uniform background in VASP (72 atoms): 7,656 s on 32 vCPUs (Intel Xeon)."]}